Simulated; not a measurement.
{"formula": "Cu3Ag", "space_group": "P4/mmm", "property": "orbital make-up of the electronic states", "method": {"name": "r²SCAN, with Löwdin's projections of the states", "program": "our DFT code", "known_error": "In our tests on 61 crystals, our DFT code and VASP agreed within 0.05 eV on a centre and 1 point on a share nine times in ten, but another choice of orbitals often changes a share by 10 to 60% of itself, and typically moves a centre by 0.1 eV, or by 0.3 for an early metal's d and 0.7 for a metal's p."}, "notes": ["Our DFT code projects the states on free atoms' orbitals, made orthogonal by Löwdin's method, and our own script averages over energy, so counts and shares are approximate.", "A shell's centre is the mean energy of the middle 80% of its filled states, over all its element's atoms, and its marks are the means around their 10% and 90% points. Its count includes its share of the bonds, so a formally empty shell has one too.", "Energies are from the Fermi level, and states are counted down to −12 eV. A shell may have gaps between its marks, so its centre is a mean and needn't be a level. Weight in a distant band can pull a mark far out, and the centre too.", "Densities of states are of both spins, and are converged to about 5%, except beside narrow peaks and in dips. Those at the Fermi level are averaged over about 0.1 eV, so beside a steep edge they take in its tail."], "caution": "Some of these results are doubtful; see the notes after them.", "structure": {"cell": {"a": 2.718, "c": 7.01}, "sites": [["Cu", "1a", 0, 0, 0], ["Cu", "2h", 0.5, 0.5, 0.2245], ["Ag", "1b", 0, 0, 0.5]], "relaxed_in": "r²SCAN", "starting_structure": "a calculated one from the Open Quantum Materials Database"}, "values": {"filled_shells": {"Cu 3d": {"electrons_per_atom": 9.8, "centre_eV": -2.85, "lower_mark_eV": -4.4, "upper_mark_eV": -1.8}, "Ag 4d": {"electrons_per_atom": 9.8, "centre_eV": -5.21, "lower_mark_eV": -6.5, "upper_mark_eV": -3.2}}, "states_at_the_fermi_level_per_eV_per_atom": 0.28, "mean_states_per_eV_per_atom_in_ranges_from_the_fermi_level": {"−1.5 to 0 eV": 0.32, "−0.3 to 0 eV": 0.29, "0 to 0.3 eV": 0.28, "0 to 1.5 eV": 0.26}, "shares_at_the_fermi_level_percent": {"Cu 3d": 25, "Ag 4d": 4, "the rest": 71}, "states_at_the_fermi_level_per_eV_per_atom_of_its_element": {"Cu 3d": 0.093, "Ag 4d": 0.05}}, "ground_state": {"method": "r²SCAN", "program": "our DFT code", "energy_above_hull_meV_per_atom": 80, "magnetic_order": "none"}, "notes_on_the_results": {"notes": ["Within 1.5 eV of the Fermi level the density of states, per eV and atom and averaged over about 0.1 eV, is highest (0.49) at the lower end of that range. Within 1.5 eV of the Fermi level it is lowest (0.25) at the upper end of that range.", "The rest of the states lies in shells that aren't named, such as most elements' outer s, or in no orbital, as between the atoms. At the Fermi level it is so large that the named shells are a poor description. Most metals' empty p shells aren't projected on, so their neighbours' counts and shares take in part of that weight.", "The remaining notes are on the crystal's structure and ground state.", "Another structure of this formula, one from OQMD in space group P4/nmm, lies 22 meV per atom below the crystal."]}, "run_times": {"this_property": ["Our DFT code, r²SCAN single point with density of states (4 atoms, 845 k-points, 5,760-point k-mesh for the density of states): 17 s on 4 vCPUs (AMD EPYC)."]}}